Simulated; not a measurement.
{"formula": "FrMgCoF6", "space_group": "Imma", "property": "effective masses", "method": {"name": "r²SCAN+U without spin–orbit coupling or phonons, as the bare bands' conductivity masses, averaged over each edge's carriers at 300 K", "program": "The DFT code and BoltzTraP2 26.3.1"}, "notes": ["A carrier's mass is the harmonic mean over directions.", "The distance to the next band is the least at one k-point, among the states within 0.1 eV of the edge.", "Spin–orbit coupling on its heavy atoms can change the masses markedly.", "The moments are held in their order, which a real crystal may have lost at 300 K. Another order, even of nearly the same energy, can halve or double a heavy mass.", "Values are capped at 50 mₑ. A heavier mass is only rough, and the interpolation's noise can make it far too light.", "These masses can depend strongly on the U, and with the same U two codes differed by a quarter in one of our tests. Real carriers in such a crystal may hop as small polarons, which are left out.", "Coordinates of k are in the reciprocal axes of the conventional cell.", "The remaining notes are on the crystal's structure and ground state.", "Nearly all the compounds of Fr from which the hull is built are copies of like elements' compounds, so a missing competing phase is likelier than usual.", "In our tests on five chlorides and bromides, the gap in r²SCAN with a U was up to 1.5 eV too narrow. We have tested no fluoride, whose gap may be several eV too narrow.", "r²SCAN+U can choose the wrong magnetic order, or give one to a crystal that really has none."], "caution": "Some of these results are doubtful; see the notes after them.", "values": {"electron_mass_mₑ": "over 50", "electron_masses_by_direction_mₑ": {"along a": "over 50", "along c": "over 50", "along b": "over 50"}, "electron_density_of_states_mass_mₑ": 31, "effective_density_of_conduction_states_at_300_K_per_cm3": 4.2e+21, "conduction_bottom_at": "zone-boundary point k = (0.5, 0, 0.5)", "distance_to_the_next_conduction_band_of_its_spin_eV": 0.12, "hole_mass_mₑ": 14, "hole_masses_by_direction_mₑ": {"along a": 7.2, "along b": 20, "along c": 49}, "hole_density_of_states_mass_mₑ": 16, "effective_density_of_valence_states_at_300_K_per_cm3": 1.6e+21, "valence_top_at": "Γ", "distance_to_the_next_valence_band_of_its_spin_eV": 0.01}, "structure": {"cell": {"a": 7.357, "b": 7.284, "c": 10.258}, "sites": [["Fr", "4e", 0, 0.25, 0.6311], ["Mg", "4a", 0, 0, 0], ["Co", "4c", 0.25, 0.25, 0.25], ["F", "4e", 0, 0.25, 0.3162], ["F", "4e", 0, 0.25, 0.9347], ["F", "16j", 0.1949, 0.0617, 0.1293]], "relaxed_in": "r²SCAN+U (U = 2.3 eV on Co)", "starting_structure": "a guess, made by putting other elements into another crystal's structure, with its cell estimated from like compounds, by learned potentials and a fit to DFT's volumes"}, "ground_state": {"method": "r²SCAN+U", "program": "dft", "energy_above_hull_meV_per_atom": 0, "magnetic_order": "antiferromagnetic"}, "notes_on_the_results": {"notes": ["Electrons, whose edge lies at the zone-boundary point k = (0.5, 0, 0.5): 58 mₑ along a, 260 along c and 530 along b, with a harmonic mean of 130. Their density-of-states mass, with all bands and valleys, is 30.6 mₑ. At the edge's own wavevector, the next band of its spin lies 0.14 eV higher. Among the states within 0.1 eV of the edge, that vertical distance falls to about 0.12 eV."], "on_the_method": {"known_error": "We have no test on magnets or on bands as narrow as its electrons' and holes', whose masses depend strongly on the functional and the U, and whose real carriers often hop as small polarons."}}, "run_times": {"this_property": ["r²SCAN+U single point with band energies, 6 runs (18 atoms, 5×5×5 k-mesh, spin-polarised): from 38 s (bands at 2 k-points) to 2.6 min (bands at 320 k-points) on 16 vCPUs, summing to 8.4 min.", "BoltzTraP2, band interpolation and Boltzmann transport (18 atoms, 14 bands, 340 irreducible k-points): 7 s on 4 vCPUs (AMD EPYC).", "Together these used 2.3 vCPU-hours."]}}